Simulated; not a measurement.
{"formula": "MoCrC", "space_group": "P2_1/c", "property": "plasma frequency and Fermi velocity", "method": {"name": "r²SCAN", "program": "The DFT code and BoltzTraP2 26.3.1", "known_error": "In our tests on 28 metals, its plasma frequencies missed the measured ones by 13% in the median and were mostly too high, most of all in the magnets Fe and FeSn, at 1.7 and 2.6 times the measured."}, "notes": ["BoltzTraP2 interpolated the bands from 1110 irreducible k-points. The sums over the Fermi surface are at 300 K, without spin–orbit coupling. The plasma frequency is Drude's, unscreened. All electrons are taken to have one mean free path λ, which isn't calculated. Correlations that make electrons heavier are left out.", "These are the figures of the magnetic order that is given, and can change much with that order.", "The remaining notes are on the crystal's structure and ground state.", "r²SCAN puts the magnetic metals Cr, Fe and Co too low in energy beside many of their compounds, so one that has been made can seem unstable, most of all where that element is among its competing phases.", "r²SCAN can give a metal moments that are too large, or that the real one lacks, and can choose the wrong order."], "structure": {"cell": {"a": 4.638, "b": 5.109, "c": 7.344, "beta": 127.35}, "sites": [["Mo", "4e", 0.1201, 0.0777, 0.3819], ["Cr", "4e", 0.3677, 0.5747, 0.6175], ["C", "4e", 0.3796, 0.7511, 0.3731]], "relaxed_in": "r²SCAN", "starting_structure": "a calculated one from the Alexandria database"}, "values": {"plasma_frequency_eV": 2.31, "rms_fermi_velocity_1e5_m_per_s": 1.93, "resistivity_times_mean_free_path_1e-16_ohm_m2": 19.0, "lowest_plasma_frequency_eV": 1.84, "highest_plasma_frequency_eV": 2.62, "resistivity_times_mean_free_path_along_best_axis_1e-16_ohm_m2": 15.6, "resistivity_times_mean_free_path_along_worst_axis_1e-16_ohm_m2": 27.3}, "ground_state": {"method": "r²SCAN", "program": "dft", "energy_above_hull_meV_per_atom": 66, "magnetic_order": "antiferromagnetic"}, "notes_on_the_results": {"notes": ["The plasma frequency is 2.62 eV at 6° from a, 2.39 along b and 1.84 at 6° from the normal to the ab plane, with a root mean square of 2.31.", "The resistivity times λ is 15.6 × 10⁻¹⁶ Ω m² at 3° from a, 17.5 along b and 27.3 at 3° from the normal to the ab plane, with a harmonic mean of 19.0."]}, "run_times": {"this_property": ["r²SCAN single point with band energies, 6 runs (12 atoms, 630 k-points, spin-polarised): from 35 s (bands at 320 k-points) to 60 s (bands at 555 k-points) on 16 vCPUs (AMD EPYC), summing to 4.7 min.", "BoltzTraP2, band interpolation and Boltzmann transport, 3 runs (12 atoms, 16 bands): from 4 s (162 irreducible k-points) to 12 s (1,110 irreducible k-points) on 4 vCPUs (AMD EPYC), summing to 21 s.", "Together these used 76 vCPU-minutes."]}}